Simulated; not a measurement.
{"formula": "Sr2ScTaO6", "space_group": "P2_1/c", "property": "point defect", "of": {"defect": "F on O's site", "site": ["O", "4e", 0.197, 0.0098, 0.2569]}, "method": {"name": "r²SCAN supercell at one k-point, searched from several starting structures in PBEsol, corrected for its size, and set against HSE06's band edges", "program": "VASP 6.6.1, with our DFT code for the band edges and the permittivity, and pydefect 0.10.1 for the correction"}, "notes": ["Charges from +1 to −1 were calculated, in a supercell of 80 atoms whose images lie 11.4 Å apart. There, at one mean-value k-point, away from Γ, VASP relaxed twelve defect structures with PBEsol, and then, with r²SCAN, the best at each charge that the defect held. A relaxation stops, often at its first step in the second functional, once it is predicted to gain under 4 meV more in the first or 8 meV in the second, and that gain is counted. One that runs out of steps may have up to 50 meV left. The size correction (after Kumagai and Oba) uses a static permittivity of 30 to 36 by axis. Of three sites it is on the one that is lowest at a charge of +1, by 0.03 and 0.04 eV in PBEsol. Its other charges were started only there, and on another site its levels may differ.", "Only the nearest neighbours are listed, so longer bonds may be left out. In such a compound of Ta, HSE06's gap may be too wide as well as too narrow, and the levels' depths err with it. The edges' error also passes into the formation energies of charged states, and of those with a shallow or localised carrier.", "The remaining notes are on the crystal's structure and ground state.", "In a wide-gap oxide of Ti, V, Nb, Ta, Mo or W, the gap in r²SCAN is typically 0 to 15% below the measured edge of absorption, by our tests."], "caution": "Some of these results are doubtful; see the notes after them.", "structure": {"cell": {"a": 5.703, "b": 5.704, "c": 9.862, "beta": 125.28}, "sites": [["Sr", "4e", 0.2539, 0.0201, 0.7499], ["Sc", "2a", 0, 0, 0], ["Ta", "2d", 0.5, 0, 0.5], ["O", "4e", 0.197, 0.0098, 0.2569], ["O", "4e", 0.2619, 0.7173, 0.0309], ["O", "4e", 0.3153, 0.2299, 0.0316]], "relaxed_in": "r²SCAN", "starting_structure": "a calculated one from the Materials Project"}, "values": {"host_band_gap_eV": 5.09, "stable_charges": [1, 0], "further_charges_may_be_stable": true, "transition_levels": [{"charges": "+1/0", "above_valence_band_eV": 4.81, "below_conduction_band_eV": 0.29, "kind": "electron localised at the defect"}], "formation_energy_with_fermi_level_at_valence_band_top_eV": {"+1": -3.41, "0": 1.4}, "formation_energy_with_fermi_level_in_mid_gap_eV": -0.86, "growth_for_these_energies": {"favours_the_defect": "most", "chemical_potentials_from_elements_at_0_K_eV": {"F": -5.11, "O": -4.53}, "in_equilibrium_with": ["elemental Ta", "solid SrF₂ from the Materials Project", "solid Sc₂O₃ from the Materials Project", "solid SrTa₂O₆ from the Materials Project"]}, "unpaired_electrons": {"+1": 0, "0": 1}, "capture_of_a_carrier": {"charge_before": 0, "captures": "hole", "zero_phonon_line_eV": 4.81, "relaxation_energy_eV": 0.98, "mean_phonon_energy_meV": 83, "huang_rhys_factor": 11.8, "classical_barrier_to_nonradiative_capture_eV": 3.76, "emission_peak_if_radiative_eV": 3.83, "emission_width_at_300_K_eV": 0.7}}, "ground_state": {"method": "r²SCAN", "program": "our DFT code", "energy_above_hull_meV_per_atom": 0, "magnetic_order": "none"}, "notes_on_the_results": {"notes": ["Aligned by the mean electrostatic potential, HSE06's valence-band top lies 0.72 eV below r²SCAN's, and its conduction-band bottom 0.34 eV above r²SCAN's, whose gap is 4.03 eV with the supercell's settings. These values leave out spin–orbit coupling, which narrows the ground state's gap by 0.06 eV. Unless it is said below, a deep level stays put while those edges move, so its depth changes by that edge's shift.", "At the level (+1/0) the electron is localised on a single Ta (one with 1 F and 5 O neighbours). Its energy is taken from the orbital that it fills, in the distorted cell with that orbital empty, since r²SCAN would spread it out, and moves with the conduction-band bottom from r²SCAN to HSE06. It isn't known whether the defect can turn negative, since no starting structure put a second electron into the first one's distortion.", "At a charge of +1, it has 1 Sc at 2.18 Å, 1 Ta at 2.21 Å and 2 Sr at 2.54 to 2.76 Å, where O had 1 Ta at 1.99 Å, 1 Sc at 2.10 Å and 2 Sr at 2.54 to 2.71 Å. At a charge of 0 the defect has the localised electron. 68% of its orbital is on one Ta. The Ta's 5 bonds to O, of 1.87 to 1.97 Å, lengthen by between 0.01 and 0.09 Å, and its bond to F, of 2.21 Å, shortens by 0.01 Å.", "At a charge of 0 the defect can capture a hole from the valence-band top, which frees 4.81 eV. The atoms then move, by 2.2 amu^½ Å in mass-weighted distance, and give 0.98 eV to phonons, so the emission peaks at 3.83 eV. Of that relaxation, 0.36 eV is the correction for the cell's size, mostly for the ions' polarisation beyond it. The motion and its forces are only those within the cell. By the forces that set off that motion, the phonons' mean energy is 83 meV, and so the Huang–Rhys factor is 12. That makes the band 0.67 eV wide at half its height in the cold, and 0.70 eV at 300 K. The two states' parabolas cross 3.8 eV up, which is the classical barrier to capture without light. Any error in HSE06's gap passes into these energies. Stiff modes rule the phonons' mean energy, so the Huang–Rhys factor is a lower bound. The hole is taken from its band's edge, though by this method it first traps itself in this crystal, by 0.53 eV, which would lower the zero-phonon line by as much. In our tests in GaN, this method's emission peaks were 0.15 to 0.9 eV too low.", "At a charge of −1 the extra electrons spread widely from each of the search's usual starting structures that settled in PBEsol, whose conduction band lies too low. So four distorted starting structures were relaxed again at a k-point where that band lies 0.21 eV higher. None gave a settled structure with those electrons localised in the gap. A DX centre isn't ruled out.", "F₂ and O₂ are taken as no richer than at 1000 K and 1 bar, and all else is at 0 K. With the Fermi level less than 3.41 eV above the valence-band top its energy is below zero, so it would form until it had pushed the Fermi level back."], "on_the_method": {"known_error": "Twenty donors' levels were 0.15 eV from measured ones on average, but the seven deeper than 0.1 eV were 0.4 off and the worst 1.4; formation energies were 0.5 eV off for Schottky and Frenkel pairs, nearly all in halides, and a like calculation of neutral oxygen vacancies was 0.8 eV off."}}, "run_times": {"this_property": ["Our DFT code, r²SCAN single point (20 atoms, 36 k-points): 6 s on 4 vCPUs (Intel Xeon 6975P-C).", "Our DFT code, HSE06 single point with band energies (20 atoms, 24 k-points, bands at 3 k-points): 56 s on 16 vCPUs (AMD EPYC).", "Our DFT code, r²SCAN single point with band energies (20 atoms, 80 k-points, bands at 4 k-points): 27 s on 4 vCPUs (Intel Xeon).", "Our DFT code, r²SCAN DFPT Γ-point phonons, permittivity and Born charges with their ground state (20 atoms, 36 k-points, further k-points of its own for the field's response): 39 s on 16 vCPUs (AMD EPYC).", "pydefect, finite-size charge corrections, 15 runs: 2 to 5 s each on 4 vCPUs (Intel Xeon), summing to 39 s.", "Its runs, timed or not, include those on the perfect crystal, and any on an element, but not those behind its hull of competing phases."]}}